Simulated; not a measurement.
{"series": "on several surfaces: W(NtBu)₂(NMe₂)₂ binds at X–H and loses NMe₂ as HNMe₂", "what_changes": "the surface", "about": "These values are gathered from the members' own records, and the series may have further members that aren't given here. A pair of members is compared in the methods that have both. The methods disagree on it if two put it in opposite orders, each by more than any stated margin, and it's otherwise too close to tell if one is within that margin. Signs are counted likewise. A percentage is null where the mean size is within the margin. Agreement between methods doesn't show that they're right.", "quantities": [{"quantity": "the barrier from the lowest earlier minimum on the surface to the saddle, in eV", "methods_and_checks": ["Plane-wave PAW DFT on slabs in the DFT code, with no zero-point terms. A learned potential proposed the structures, r²SCAN+rVV10 converged them, and any other method is a single point on those. This sort of step missed our check against measurements. Against 4 measured apparent activation energies, of silanes with silica's OH and of water with Al–CH₃, with zero-point terms added, r²SCAN+rVV10 was off by 0.27 eV on average (31% of their mean size), and too low in 2. On the same structures the error was 0.26 eV (30%) in HSE06-D3(BJ), 0.28 eV (33%) in rev-vdW-DF2, 0.48 eV (56%) in RPBE. Of 5 differences over 0.3 eV between those cases, r²SCAN+rVV10 had the right sign in 3, and was off by 0.45 eV (55%) on average. One reference was measured in supercritical CO₂, and one is our slope through two measured rates. No barrier of a metal precursor, or on a nitride, was checked. As a rough test of energies, one molecule's ligand exchanges in r²SCAN+rVV10 released this share of a whole cycle's measured heat, which includes the film's condensation: 72% for Al₂O₃. RPBE has no dispersion term, so can put a state that dispersion binds, as it does a large adsorbed molecule, far too high. The methods' agreement is therefore also counted without it."], "members": [{"member": "hydroxylated monoclinic HfO₂(-111), with 2.3 terminal OH and 2.3 bridging OH per nm²", "note": "Its own record lists a doubt. Its largest rise ends at a product far above its lowest.", "r²SCAN+rVV10": 0.14, "HSE06-D3(BJ)": 0.17, "rev-vdW-DF2": 0.1, "RPBE": 0.08, "ωB97M-V": 0.23}, {"member": "hydroxylated α-Al₂O₃(0001), with 15.3 bridging OH per nm²", "note": "Its own record lists a doubt.", "r²SCAN+rVV10": 0.75, "HSE06-D3(BJ)": 0.78, "rev-vdW-DF2": 0.75, "RPBE": 1.84, "ωB97M-V": 0.91}, {"member": "α-cristobalite SiO₂(101) with 4.9 single silanols per nm²", "r²SCAN+rVV10": 0.16, "HSE06-D3(BJ)": 0.17, "rev-vdW-DF2": 0.13, "RPBE": 0.02, "ωB97M-V": 0.19}, {"member": "β-Si₃N₄(0001) with 6.0 NH₂ and 6.0 NH per nm²", "r²SCAN+rVV10": 0.9, "HSE06-D3(BJ)": 0.94, "rev-vdW-DF2": 0.99, "RPBE": 1.99, "ωB97M-V": 1.0}], "agreement": {"margin": 0.03, "all methods but RPBE": {"on_each_member's_sign": {"agree": 4, "disagree": 0}, "on_each_pair's_order": {"agree": 5, "disagree": 0, "too_close_to_tell": 1}}, "all methods": {"on_each_member's_sign": {"agree": 3, "disagree": 0, "too_close_to_tell": 1}, "on_each_pair's_order": {"agree": 5, "disagree": 0, "too_close_to_tell": 1}}, "HSE06-D3(BJ) against r²SCAN+rVV10": {"on_each_member's_sign": {"agree": 4, "disagree": 0}, "on_each_pair's_order": {"agree": 5, "disagree": 0, "too_close_to_tell": 1}, "mean_difference": 0.0275, "mean_absolute_difference_as_percent_of_the_mean_size": 5.6, "mean_absolute_difference_in_changes_between_members_as_percent_of_their_mean_size": 3.1}, "rev-vdW-DF2 against r²SCAN+rVV10": {"on_each_member's_sign": {"agree": 4, "disagree": 0}, "on_each_pair's_order": {"agree": 5, "disagree": 0, "too_close_to_tell": 1}, "mean_difference": 0.005, "mean_absolute_difference_as_percent_of_the_mean_size": 8.2, "mean_absolute_difference_in_changes_between_members_as_percent_of_their_mean_size": 14.6}, "ωB97M-V against r²SCAN+rVV10": {"on_each_member's_sign": {"agree": 4, "disagree": 0}, "on_each_pair's_order": {"agree": 5, "disagree": 0, "too_close_to_tell": 1}, "mean_difference": 0.095, "mean_absolute_difference_as_percent_of_the_mean_size": 19.5, "mean_absolute_difference_in_changes_between_members_as_percent_of_their_mean_size": 13.9}, "RPBE against r²SCAN+rVV10": {"on_each_member's_sign": {"agree": 3, "disagree": 0, "too_close_to_tell": 1}, "on_each_pair's_order": {"agree": 5, "disagree": 0, "too_close_to_tell": 1}, "mean_difference": 0.495, "mean_absolute_difference_as_percent_of_the_mean_size": 122.1, "mean_absolute_difference_in_changes_between_members_as_percent_of_their_mean_size": 168.6}}}, {"quantity": "the largest rise on the whole way from the reactants to the products, any desorption included, in eV", "methods_and_checks": ["Plane-wave PAW DFT on slabs in the DFT code, with no zero-point terms. A learned potential proposed the structures, r²SCAN+rVV10 converged them, and any other method is a single point on those. This sort of step missed our check against measurements. Against 4 measured apparent activation energies, of silanes with silica's OH and of water with Al–CH₃, with zero-point terms added, r²SCAN+rVV10 was off by 0.27 eV on average (31% of their mean size), and too low in 2. On the same structures the error was 0.26 eV (30%) in HSE06-D3(BJ), 0.28 eV (33%) in rev-vdW-DF2, 0.48 eV (56%) in RPBE. Of 5 differences over 0.3 eV between those cases, r²SCAN+rVV10 had the right sign in 3, and was off by 0.45 eV (55%) on average. One reference was measured in supercritical CO₂, and one is our slope through two measured rates. No barrier of a metal precursor, or on a nitride, was checked. As a rough test of energies, one molecule's ligand exchanges in r²SCAN+rVV10 released this share of a whole cycle's measured heat, which includes the film's condensation: 72% for Al₂O₃. RPBE has no dispersion term, so can put a state that dispersion binds, as it does a large adsorbed molecule, far too high. The methods' agreement is therefore also counted without it."], "members": [{"member": "hydroxylated monoclinic HfO₂(-111), with 2.3 terminal OH and 2.3 bridging OH per nm²", "note": "Its own record lists a doubt. Its largest rise ends at a product far above its lowest.", "r²SCAN+rVV10": 1.18, "HSE06-D3(BJ)": 0.92, "rev-vdW-DF2": 0.9, "RPBE": 2.17, "ωB97M-V": 1.25}, {"member": "hydroxylated α-Al₂O₃(0001), with 15.3 bridging OH per nm²", "note": "Its own record lists a doubt.", "r²SCAN+rVV10": 0.75, "HSE06-D3(BJ)": 0.78, "rev-vdW-DF2": 0.75, "RPBE": 2.45, "ωB97M-V": 0.91}, {"member": "α-cristobalite SiO₂(101) with 4.9 single silanols per nm²", "r²SCAN+rVV10": 0.67, "HSE06-D3(BJ)": 0.45, "rev-vdW-DF2": 0.49, "RPBE": 0.52, "ωB97M-V": 0.66}, {"member": "β-Si₃N₄(0001) with 6.0 NH₂ and 6.0 NH per nm²", "r²SCAN+rVV10": 0.9, "HSE06-D3(BJ)": 0.94, "rev-vdW-DF2": 0.99, "RPBE": 2.54, "ωB97M-V": 1.0}], "agreement": {"margin": 0.03, "all methods but RPBE": {"on_each_member's_sign": {"agree": 4, "disagree": 0}, "on_each_pair's_order": {"agree": 5, "disagree": 1}}, "all methods": {"on_each_member's_sign": {"agree": 4, "disagree": 0}, "on_each_pair's_order": {"agree": 4, "disagree": 2}}, "HSE06-D3(BJ) against r²SCAN+rVV10": {"on_each_member's_sign": {"agree": 4, "disagree": 0}, "on_each_pair's_order": {"agree": 5, "disagree": 0, "too_close_to_tell": 1}, "mean_difference": -0.102, "mean_absolute_difference_as_percent_of_the_mean_size": 15.7, "mean_absolute_difference_in_changes_between_members_as_percent_of_their_mean_size": 68.5}, "rev-vdW-DF2 against r²SCAN+rVV10": {"on_each_member's_sign": {"agree": 4, "disagree": 0}, "on_each_pair's_order": {"agree": 5, "disagree": 1}, "mean_difference": -0.0925, "mean_absolute_difference_as_percent_of_the_mean_size": 15.7, "mean_absolute_difference_in_changes_between_members_as_percent_of_their_mean_size": 76.8}, "ωB97M-V against r²SCAN+rVV10": {"on_each_member's_sign": {"agree": 4, "disagree": 0}, "on_each_pair's_order": {"agree": 6, "disagree": 0}, "mean_difference": 0.08, "mean_absolute_difference_as_percent_of_the_mean_size": 9.7, "mean_absolute_difference_in_changes_between_members_as_percent_of_their_mean_size": 32.1}, "RPBE against r²SCAN+rVV10": {"on_each_member's_sign": {"agree": 4, "disagree": 0}, "on_each_pair's_order": {"agree": 4, "disagree": 2}, "mean_difference": 1.05, "mean_absolute_difference_as_percent_of_the_mean_size": 128.0, "mean_absolute_difference_in_changes_between_members_as_percent_of_their_mean_size": 369.0}}}, {"quantity": "the saddle's energy from the gas, in eV", "methods_and_checks": ["Plane-wave PAW DFT on slabs in the DFT code, with no zero-point terms. A learned potential proposed the structures, r²SCAN+rVV10 converged them, and any other method is a single point on those. This sort of step missed our check against measurements. Against 4 measured apparent activation energies, of silanes with silica's OH and of water with Al–CH₃, with zero-point terms added, r²SCAN+rVV10 was off by 0.27 eV on average (31% of their mean size), and too low in 2. On the same structures the error was 0.26 eV (30%) in HSE06-D3(BJ), 0.28 eV (33%) in rev-vdW-DF2, 0.48 eV (56%) in RPBE. Of 5 differences over 0.3 eV between those cases, r²SCAN+rVV10 had the right sign in 3, and was off by 0.45 eV (55%) on average. One reference was measured in supercritical CO₂, and one is our slope through two measured rates. No barrier of a metal precursor, or on a nitride, was checked. As a rough test of energies, one molecule's ligand exchanges in r²SCAN+rVV10 released this share of a whole cycle's measured heat, which includes the film's condensation: 72% for Al₂O₃. RPBE has no dispersion term, so can put a state that dispersion binds, as it does a large adsorbed molecule, far too high. The methods' agreement is therefore also counted without it."], "members": [{"member": "hydroxylated monoclinic HfO₂(-111), with 2.3 terminal OH and 2.3 bridging OH per nm²", "note": "Its own record lists a doubt. Its largest rise ends at a product far above its lowest.", "r²SCAN+rVV10": -1.9, "HSE06-D3(BJ)": -1.84, "rev-vdW-DF2": -1.32, "RPBE": 2.17, "ωB97M-V": -1.96}, {"member": "hydroxylated α-Al₂O₃(0001), with 15.3 bridging OH per nm²", "note": "Its own record lists a doubt.", "r²SCAN+rVV10": -0.25, "HSE06-D3(BJ)": -0.37, "rev-vdW-DF2": -0.08, "RPBE": 2.45, "ωB97M-V": -0.17}, {"member": "α-cristobalite SiO₂(101) with 4.9 single silanols per nm²", "r²SCAN+rVV10": -1.05, "HSE06-D3(BJ)": -1.07, "rev-vdW-DF2": -0.94, "RPBE": 0.27, "ωB97M-V": -0.98}, {"member": "β-Si₃N₄(0001) with 6.0 NH₂ and 6.0 NH per nm²", "r²SCAN+rVV10": 0.07, "HSE06-D3(BJ)": 0.03, "rev-vdW-DF2": 0.31, "RPBE": 2.54, "ωB97M-V": 0.1}], "agreement": {"margin": 0.03, "all methods but RPBE": {"on_each_member's_sign": {"agree": 3, "disagree": 0, "too_close_to_tell": 1}, "on_each_pair's_order": {"agree": 6, "disagree": 0}}, "all methods": {"on_each_member's_sign": {"agree": 0, "disagree": 3, "too_close_to_tell": 1}, "on_each_pair's_order": {"agree": 5, "disagree": 1}}, "HSE06-D3(BJ) against r²SCAN+rVV10": {"on_each_member's_sign": {"agree": 3, "disagree": 0, "too_close_to_tell": 1}, "on_each_pair's_order": {"agree": 6, "disagree": 0}, "mean_difference": -0.03, "mean_absolute_difference_as_percent_of_the_mean_size": 7.3, "mean_absolute_difference_in_changes_between_members_as_percent_of_their_mean_size": 8.3}, "rev-vdW-DF2 against r²SCAN+rVV10": {"on_each_member's_sign": {"agree": 4, "disagree": 0}, "on_each_pair's_order": {"agree": 6, "disagree": 0}, "mean_difference": 0.275, "mean_absolute_difference_as_percent_of_the_mean_size": 33.6, "mean_absolute_difference_in_changes_between_members_as_percent_of_their_mean_size": 22.1}, "ωB97M-V against r²SCAN+rVV10": {"on_each_member's_sign": {"agree": 4, "disagree": 0}, "on_each_pair's_order": {"agree": 6, "disagree": 0}, "mean_difference": 0.03, "mean_absolute_difference_as_percent_of_the_mean_size": 7.3, "mean_absolute_difference_in_changes_between_members_as_percent_of_their_mean_size": 6.9}, "RPBE against r²SCAN+rVV10": {"on_each_member's_sign": {"agree": 1, "disagree": 3}, "on_each_pair's_order": {"agree": 5, "disagree": 1}, "mean_difference": 2.64, "mean_absolute_difference_as_percent_of_the_mean_size": 322.9, "mean_absolute_difference_in_changes_between_members_as_percent_of_their_mean_size": 126.4}}}, {"quantity": "the adsorption energy, in eV", "methods_and_checks": ["Plane-wave PAW DFT on slabs in the DFT code, with no zero-point terms. A learned potential proposed the structures, r²SCAN+rVV10 converged them, and any other method is a single point on those. This sort of step missed our check against measurements. Against 4 measured apparent activation energies, of silanes with silica's OH and of water with Al–CH₃, with zero-point terms added, r²SCAN+rVV10 was off by 0.27 eV on average (31% of their mean size), and too low in 2. On the same structures the error was 0.26 eV (30%) in HSE06-D3(BJ), 0.28 eV (33%) in rev-vdW-DF2, 0.48 eV (56%) in RPBE. Of 5 differences over 0.3 eV between those cases, r²SCAN+rVV10 had the right sign in 3, and was off by 0.45 eV (55%) on average. One reference was measured in supercritical CO₂, and one is our slope through two measured rates. No barrier of a metal precursor, or on a nitride, was checked. As a rough test of energies, one molecule's ligand exchanges in r²SCAN+rVV10 released this share of a whole cycle's measured heat, which includes the film's condensation: 72% for Al₂O₃. RPBE has no dispersion term, so can put a state that dispersion binds, as it does a large adsorbed molecule, far too high. The methods' agreement is therefore also counted without it."], "members": [{"member": "hydroxylated monoclinic HfO₂(-111), with 2.3 terminal OH and 2.3 bridging OH per nm²", "note": "Its own record lists a doubt. Its largest rise ends at a product far above its lowest.", "r²SCAN+rVV10": -2.05, "HSE06-D3(BJ)": -2.01, "rev-vdW-DF2": -1.42, "RPBE": 2.1, "ωB97M-V": -2.19}, {"member": "hydroxylated α-Al₂O₃(0001), with 15.3 bridging OH per nm²", "note": "Its own record lists a doubt.", "r²SCAN+rVV10": -0.99, "HSE06-D3(BJ)": -1.15, "rev-vdW-DF2": -0.83, "RPBE": 0.61, "ωB97M-V": -1.09}, {"member": "α-cristobalite SiO₂(101) with 4.9 single silanols per nm²", "r²SCAN+rVV10": -1.22, "HSE06-D3(BJ)": -1.24, "rev-vdW-DF2": -1.06, "RPBE": 0.36, "ωB97M-V": -1.17}, {"member": "β-Si₃N₄(0001) with 6.0 NH₂ and 6.0 NH per nm²", "r²SCAN+rVV10": -0.83, "HSE06-D3(BJ)": -0.91, "rev-vdW-DF2": -0.68, "RPBE": 0.55, "ωB97M-V": -0.9}], "agreement": {"margin": 0.03, "all methods but RPBE": {"on_each_member's_sign": {"agree": 4, "disagree": 0}, "on_each_pair's_order": {"agree": 6, "disagree": 0}}, "all methods": {"on_each_member's_sign": {"agree": 0, "disagree": 4}, "on_each_pair's_order": {"agree": 2, "disagree": 4}}, "HSE06-D3(BJ) against r²SCAN+rVV10": {"on_each_member's_sign": {"agree": 4, "disagree": 0}, "on_each_pair's_order": {"agree": 6, "disagree": 0}, "mean_difference": -0.055, "mean_absolute_difference_as_percent_of_the_mean_size": 5.9, "mean_absolute_difference_in_changes_between_members_as_percent_of_their_mean_size": 17.0}, "rev-vdW-DF2 against r²SCAN+rVV10": {"on_each_member's_sign": {"agree": 4, "disagree": 0}, "on_each_pair's_order": {"agree": 6, "disagree": 0}, "mean_difference": 0.275, "mean_absolute_difference_as_percent_of_the_mean_size": 21.6, "mean_absolute_difference_in_changes_between_members_as_percent_of_their_mean_size": 37.0}, "ωB97M-V against r²SCAN+rVV10": {"on_each_member's_sign": {"agree": 4, "disagree": 0}, "on_each_pair's_order": {"agree": 6, "disagree": 0}, "mean_difference": -0.065, "mean_absolute_difference_as_percent_of_the_mean_size": 7.1, "mean_absolute_difference_in_changes_between_members_as_percent_of_their_mean_size": 15.4}, "RPBE against r²SCAN+rVV10": {"on_each_member's_sign": {"agree": 0, "disagree": 4}, "on_each_pair's_order": {"agree": 2, "disagree": 4}, "mean_difference": 2.18, "mean_absolute_difference_as_percent_of_the_mean_size": 171.1, "mean_absolute_difference_in_changes_between_members_as_percent_of_their_mean_size": 214.1}}}, {"quantity": "the reaction energy, in eV", "methods_and_checks": ["Plane-wave PAW DFT on slabs in the DFT code, with no zero-point terms. A learned potential proposed the structures, r²SCAN+rVV10 converged them, and any other method is a single point on those. This sort of step missed our check against measurements. Against 4 measured apparent activation energies, of silanes with silica's OH and of water with Al–CH₃, with zero-point terms added, r²SCAN+rVV10 was off by 0.27 eV on average (31% of their mean size), and too low in 2. On the same structures the error was 0.26 eV (30%) in HSE06-D3(BJ), 0.28 eV (33%) in rev-vdW-DF2, 0.48 eV (56%) in RPBE. Of 5 differences over 0.3 eV between those cases, r²SCAN+rVV10 had the right sign in 3, and was off by 0.45 eV (55%) on average. One reference was measured in supercritical CO₂, and one is our slope through two measured rates. No barrier of a metal precursor, or on a nitride, was checked. As a rough test of energies, one molecule's ligand exchanges in r²SCAN+rVV10 released this share of a whole cycle's measured heat, which includes the film's condensation: 72% for Al₂O₃. RPBE has no dispersion term, so can put a state that dispersion binds, as it does a large adsorbed molecule, far too high. The methods' agreement is therefore also counted without it."], "members": [{"member": "hydroxylated monoclinic HfO₂(-111), with 2.3 terminal OH and 2.3 bridging OH per nm²", "note": "Its own record lists a doubt. Its largest rise ends at a product far above its lowest.", "r²SCAN+rVV10": -2.76, "HSE06-D3(BJ)": -2.87, "rev-vdW-DF2": -2.21, "RPBE": 0.04, "ωB97M-V": -2.87}, {"member": "hydroxylated α-Al₂O₃(0001), with 15.3 bridging OH per nm²", "note": "Its own record lists a doubt. In HSE06-D3(BJ) and RPBE another of its products lies lower.", "r²SCAN+rVV10": -1.54, "HSE06-D3(BJ)": -1.69, "rev-vdW-DF2": -1.28, "RPBE": 0.66, "ωB97M-V": -1.67}, {"member": "α-cristobalite SiO₂(101) with 4.9 single silanols per nm²", "note": "In RPBE another of its products lies lower.", "r²SCAN+rVV10": -1.33, "HSE06-D3(BJ)": -1.48, "rev-vdW-DF2": -1.18, "RPBE": -0.31, "ωB97M-V": -1.35}, {"member": "β-Si₃N₄(0001) with 6.0 NH₂ and 6.0 NH per nm²", "r²SCAN+rVV10": -0.69, "HSE06-D3(BJ)": -0.93, "rev-vdW-DF2": -0.55, "RPBE": 0.48, "ωB97M-V": -0.8}], "agreement": {"margin": 0.03, "all methods but RPBE": {"on_each_member's_sign": {"agree": 4, "disagree": 0}, "on_each_pair's_order": {"agree": 6, "disagree": 0}}, "all methods": {"on_each_member's_sign": {"agree": 1, "disagree": 3}, "on_each_pair's_order": {"agree": 3, "disagree": 3}}, "HSE06-D3(BJ) against r²SCAN+rVV10": {"on_each_member's_sign": {"agree": 4, "disagree": 0}, "on_each_pair's_order": {"agree": 6, "disagree": 0}, "mean_difference": -0.163, "mean_absolute_difference_as_percent_of_the_mean_size": 10.3, "mean_absolute_difference_in_changes_between_members_as_percent_of_their_mean_size": 6.1}, "rev-vdW-DF2 against r²SCAN+rVV10": {"on_each_member's_sign": {"agree": 4, "disagree": 0}, "on_each_pair's_order": {"agree": 6, "disagree": 0}, "mean_difference": 0.275, "mean_absolute_difference_as_percent_of_the_mean_size": 17.4, "mean_absolute_difference_in_changes_between_members_as_percent_of_their_mean_size": 20.9}, "ωB97M-V against r²SCAN+rVV10": {"on_each_member's_sign": {"agree": 4, "disagree": 0}, "on_each_pair's_order": {"agree": 6, "disagree": 0}, "mean_difference": -0.0925, "mean_absolute_difference_as_percent_of_the_mean_size": 5.9, "mean_absolute_difference_in_changes_between_members_as_percent_of_their_mean_size": 5.1}, "RPBE against r²SCAN+rVV10": {"on_each_member's_sign": {"agree": 1, "disagree": 3}, "on_each_pair's_order": {"agree": 3, "disagree": 3}, "mean_difference": 1.8, "mean_absolute_difference_as_percent_of_the_mean_size": 113.8, "mean_absolute_difference_in_changes_between_members_as_percent_of_their_mean_size": 99.2}}}]}